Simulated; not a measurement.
{"formula": "Y5Sc4", "space_group": "I4/mmm", "property": "a calculation that gave no result", "of": {"calculation": "magnetocrystalline anisotropy", "settings": {"functional": "r2SCAN", "self-consistent": false}}, "method": {"name": "magnetocrystalline anisotropy, for the crystal as relaxed in r²SCAN", "program": "dft"}, "notes": ["The remaining notes are on the crystal's structure and ground state.", "r²SCAN can give a metal moments that are too large, or that the real one lacks, and can choose the wrong order."], "caution": "The crystal's structure or ground state is in some doubt; see the notes after the results.", "structure": {"cell": {"a": 10.417, "c": 4.931}, "sites": [["Y", "2a", 0, 0, 0], ["Y", "8h", 0.3294, 0.3294, 0], ["Sc", "8i", 0.3471, 0, 0]], "relaxed_in": "r²SCAN", "starting_structure": "a calculated one from the Alexandria database"}, "ground_state": {"method": "r²SCAN", "program": "dft", "energy_above_hull_meV_per_atom": 95, "magnetic_order": "ferrimagnetic", "kind_of_order_is_decided_in_this_method": false}, "notes_on_the_results": {"notes": ["The anisotropy is not settled, since the spins' response to spin–orbit coupling could not be solved.", "The remaining notes are on the crystal's structure and ground state.", "Another structure of this formula, one from Alexandria in space group P6_3/mcm, lies 16 meV per atom below the crystal.", "The magnetic order is undecided, since the lowest states are too close to rank with confidence."]}, "run_times": {"this_calculation": ["r²SCAN single point with force-theorem magnetic anisotropy, stopped by an error (9 atoms, 192 k-points, spin-polarised): 23 s on 16 vCPUs (AMD EPYC)."]}}